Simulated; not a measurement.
{"formula": "NpNi2Ge2", "space_group": "I4/mmm", "property": "altermagnetism and spin splitting", "method": {"name": "r²SCAN", "program": "dft", "known_error": "Its classing of a given order agreed with a second analysis for all 137 antiferromagnets in our tests, so it is as sure as the calculated order and structure."}, "notes": ["These values belong to the calculated collinear order, which may well not be the real one, and another order would have others.", "In the calculated order, spins are opposed in half of the Np–Np pairs at 4.04 Å and in 2/3 at 5.71 Å. The real crystal's pattern can be another.", "The values leave out spin–orbit coupling.", "The remaining notes are on the crystal's structure and ground state.", "A partly filled 5f shell has several states in r²SCAN, and a calculation can end in one that is up to 0.1 eV per atom above the lowest, with another gap and another ranking of the magnetic orders. In our tests, r²SCAN's volumes for metals with moments on uranium, plutonium or americium ran from 6% too small to 15% too large.", "The moments on neptunium are the spins alone, without the orbital moment, which opposes the spin and is usually as large or larger. The real moments on neptunium, and their order, may be quite different, and in many such metals they vanish.", "DFT can miss strong correlation in the 5f bands of neptunium, so the real states at the Fermi level may be quite different.", "r²SCAN can give a metal moments that are too large, or that the real one lacks, and can choose the wrong order."], "caution": "The crystal's structure or ground state is in some doubt; see the notes after the results.", "structure": {"cell": {"a": 4.042, "c": 9.882}, "sites": [["Np", "2a", 0, 0, 0], ["Ni", "4d", 0, 0.5, 0.25], ["Ge", "4e", 0, 0, 0.3711]], "relaxed_in": "r²SCAN", "starting_structure": "a calculated one from the Materials Project"}, "values": {"is_altermagnet": false, "largest_spin_moment_within_a_sphere_μB": 3.67}, "ground_state": {"method": "r²SCAN", "program": "dft", "energy_above_hull_meV_per_atom": 0, "magnetic_order": "antiferromagnetic", "kind_of_order_is_decided_in_this_method": false}, "notes_on_the_results": {"notes": ["It isn't an altermagnet, since a translation takes one spin's atoms to the other's, which makes the two spins' bands the same at every k-point. None of the orders that were searched is one.", "The remaining notes are on the crystal's structure and ground state.", "Relaxing the crystal in its magnetic order failed or led to another order, so its structure is not its own minimum.", "Its orders lie further apart than couplings of spins could put them, mostly by their fillings of the 5f orbitals, so the order is in doubt."]}}